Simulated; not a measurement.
{"formula": "Na2CeSn3Se6", "space_group": "C2/m", "property": "Bader charges", "method": {"name": "r²SCAN+rVV10, with Bader's analysis of the density", "program": "our DFT code", "known_error": "In our tests on over 100 crystals, our DFT code's and VASP's mean charges of an element differed by 0.01 e in the median, and by about 0.3 e at most, in perchlorates, where our DFT code's match a calculation with all the electrons."}, "notes": ["A Bader charge is not an oxidation state: in a salt it's usually smaller, and in an alloy it also counts how the atoms share the space.", "Our own script averages the atoms' charges, and gives any maximum of the density on a bond between two like atoms of a non-metal or metalloid to those atoms.", "The values leave out spin–orbit coupling.", "The remaining notes are on the crystal's structure and ground state.", "r²SCAN leaves the 4f electron of trivalent Ce at the Fermi level, which can make an insulator a metal. A partly filled 4f shell has several states in r²SCAN, and a calculation can end in one that is up to 0.1 eV per atom above the lowest."], "caution": "The crystal's structure or ground state is in some doubt; see the notes after the results.", "structure": {"cell": {"a": 7.244, "b": 12.506, "c": 7.42, "beta": 108.53}, "sites": [["Na", "4g", 0, 0.3322, 0], ["Ce", "2a", 0, 0, 0], ["Sn", "2d", 0, 0.5, 0.5], ["Sn", "4h", 0, 0.1645, 0.5], ["Se", "4i", 0.2329, 0, 0.744], ["Se", "8j", 0.2397, 0.1574, 0.2414]], "relaxed_in": "r²SCAN+rVV10", "starting_structure": "a calculated one from the Alexandria database"}, "values": {"mean_charges_e": {"Na": 0.85, "Ce": 1.79, "Sn": 0.99, "Se": -1.08}, "mean_basin_volumes_Å3": {"Na": 9.7, "Ce": 20.0, "Sn": 23.4, "Se": 34.8}}, "ground_state": {"method": "r²SCAN+rVV10", "program": "our DFT code", "energy_above_hull_meV_per_atom": 45, "magnetic_order": "none"}, "notes_on_the_results": {"notes": ["The remaining notes are on the crystal's structure and ground state.", "In r²SCAN+rVV10, a gap as narrow as this crystal's is often half the real one, or less.", "Its Ce comes out tetravalent, with no moment, which is doubtful in a compound without N, O, F or Cl: in our tests Ce was trivalent in all 30 such compounds that had a gap and a measured structure, though most of their formulas ask for that. So the real crystal, if it exists, may have moments on Ce, and then a narrower gap or none, whatever the method's usual error."]}, "run_times": {"this_property": ["Our DFT code, r²SCAN+rVV10 single point with Bader charges (12 atoms, 5×5×5 k-mesh): 52 s on 16 vCPUs (Intel Xeon)."]}}